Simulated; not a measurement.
{"material": "amorphous SiO₂/largely crystalline HfO₂ with an oxide layer of 50% Mg and 50% Sc", "family": "dipole layers between amorphous silica and largely crystalline hafnia", "design": {"dopant": "Sc", "codopant": "Mg", "share": 50}, "added_cations_1e14_per_cm2": {"Mg": 3.63, "Sc": 3.63}, "method": "Learned potentials made this structure. NEP89 quenched the two films, and PET-MAD relaxed them, and then, with every mass set to 25 u, melted the middle of the stack at 5000 K, held it at 3200 K for 4.5 ps, cooled it to 1400 K in 9 ps and then to 100 K, and relaxed it. r²SCAN at 500 eV (PAW, Γ point, dipole correction) then relaxed it for up to 12 steps, towards 0.12 eV/Å. Atoms tagged 0 stayed where the potentials put them, and those tagged 2 moved as one body. The undoped stacks' and crystalline oxides' values were calculated beforehand in the DFT code, with the same PAW files. A threshold shift is the vacuum step of a blank, which is the same stack with a layer of HfO₂, less this stack's.", "check_against_measurements": "This method missed its check: for six elements, differences between mean shifts were 0.32 V off, where 0.25 was allowed and predicting no change gives 0.44. That supports a large change's direction, and not its size. The other quantities are unchecked. Measured with Sc alone, in other stacks: −0.05 V for a whole film of its oxide, with fixed charge taken out (Adachi et al., ECS Transactions 11(4), 157, 2007).", "limits": "There is no silicon channel, gate metal or fixed charge, and the layer was put at the interface by hand. The potentials have no explicit long-range electrostatics. PET-MAD's energies favour large dipoles more than r²SCAN's do, so it probably exaggerates differences between layers. The slab's free faces can set its gap. The melt's height is fixed by an assumed volume for each oxide, which the added thickness mostly repeats.", "note": "This is one small glass. Its step scatters from glass to glass by 0.6 to 1.2 V, depending on the layer, so only the mean of many is a prediction. A state's shares are as the DFT code divides it among the atoms, and another division would give other shares.", "zero_of_the_shifts": "The blank only adds HfO₂ to HfO₂, which should shift nothing, yet its vacuum step lies 0.26 ± 0.05 V from that of the stack with no layer, for an unknown cause. So the zero of these shifts is unsure by about that much, and those from the blank were mostly more negative than the measured ones.", "threshold_shift_of_all_cells_V": {"mean": -0.277, "standard_error": 0.072, "cells": 128, "mean_from_the_stack_with_no_layer": -0.012}, "r2SCAN": {"vacuum_step_hafnia_less_silica_eV": -0.824, "slab_gap_eV": 4.519, "highest_filled_state_shares": {"Si": 0.0, "O": 0.95, "Hf": 0.05, "Sc": 0.0, "Mg": 0.0}, "lowest_empty_state_shares": {"Si": 0.04, "O": 0.52, "Hf": 0.31, "Sc": 0.07, "Mg": 0.06}, "threshold_shift_V": -0.028, "largest_force_left_eV_per_angstrom": 0.107, "dopants": {"Mg": {"effective_coordination_number": 4.42, "oxygen_bond_angstrom": 2.036, "share_of_its_oxygens_on_Si": 0.31, "share_of_its_oxygens_on_Hf": 0.81}, "Sc": {"effective_coordination_number": 4.47, "oxygen_bond_angstrom": 2.027, "share_of_its_oxygens_on_Si": 0.61, "share_of_its_oxygens_on_Hf": 0.44}}, "Si_O_Si_bridges": 41, "oxygens_on_one_Si": 14, "O_O_bonds": 0}, "structure_from_the_learned_potentials": {"cell_angstrom": [10.5, 10.5, 28.0], "elements": "Si O Si O O O O O O Si O O O O Si Si O Si O Si O O O O Si O Si Si O O Si O O Si Si Si O O O Si O Si O O O Si Si Si Si O O O O O O O O O O O Si Si O O Si O O Si O O O O O O O Hf Hf O O Hf O O O Hf O O Hf O Hf O O Hf O Hf O O Hf Hf O O Hf O O Hf O O O O Hf Hf Hf O O O O O Hf O Hf O O O O O O O O Hf Hf O O O Hf Hf Hf O O O O O O Hf Hf O O Sc Mg O Mg O O O Sc Sc O O Mg Mg O O O Sc", "tags": "000101000011010100011110011110011111011001010010000110010001110111100011112121111121212121212111112212112121222211122122222112111221221212221222111111111111111111", "positions_angstrom": [[9.522, 5.212, 6.224], [1.116, 10.161, 7.435], [8.882, 2.516, 6.217], [10.208, 0.658, 17.407], [2.77, 6.05, 5.392], [6.013, 2.228, 10.773], [8.828, 3.955, 5.44], [6.67, 3.954, 8.79], [2.35, 8.626, 5.51], [1.227, 9.735, 5.845], [10.47, 7.706, 13.227], [9.502, 5.485, 12.413], [7.623, 1.512, 5.95], [4.253, 8.36, 9.815], [9.323, 7.994, 6.164], [3.351, 4.479, 8.958], [2.025, 3.406, 5.129], [4.542, 7.228, 8.675], [2.175, 1.933, 7.18], [2.829, 9.218, 9.975], [8.283, 1.033, 10.47], [0.88, 1.822, 9.418], [2.621, 2.341, 11.391], [5.944, 7.46, 7.856], [6.15, 8.318, 6.476], [3.606, 6.417, 13.997], [9.536, 7.153, 11.978], [10.439, 8.176, 9.222], [2.857, 0.134, 9.179], [8.635, 5.38, 7.592], [1.447, 2.0, 5.723], [9.711, 9.543, 9.679], [5.216, 9.205, 12.88], [6.96, 6.82, 15.432], [9.319, 4.112, 11.504], [1.434, 2.92, 10.526], [1.71, 0.561, 5.002], [4.236, 3.156, 9.269], [5.41, 6.388, 11.983], [3.375, 7.465, 5.96], [9.518, 6.581, 5.382], [7.423, 1.77, 11.622], [7.717, 8.217, 6.056], [4.287, 5.765, 9.306], [3.365, 7.484, 7.585], [2.111, 4.739, 6.106], [3.684, 9.727, 12.931], [8.258, 4.146, 8.567], [6.875, 0.624, 7.116], [3.033, 4.495, 7.401], [9.944, 7.774, 7.67], [6.994, 9.25, 10.062], [0.221, 3.33, 11.513], [5.924, 9.937, 6.569], [8.842, 2.826, 7.815], [1.549, 8.358, 9.469], [4.935, 7.755, 5.505], [0.576, 4.932, 6.604], [10.242, 9.147, 5.476], [2.816, 9.493, 11.569], [8.206, 10.148, 9.576], [5.758, 2.687, 9.19], [5.98, 1.523, 8.109], [10.056, 7.121, 10.426], [4.907, 5.68, 13.334], [8.934, 4.467, 9.983], [8.075, 7.744, 12.138], [1.67, 0.915, 8.332], [10.326, 1.927, 5.846], [8.086, 10.448, 7.962], [1.974, 4.294, 9.781], [4.615, 4.092, 13.107], [0.948, 0.798, 14.686], [3.138, 6.422, 17.136], [1.434, 4.615, 22.994], [1.601, 9.986, 17.708], [8.44, 6.06, 21.463], [1.51, 0.972, 19.305], [8.337, 6.304, 19.398], [10.146, 7.232, 18.875], [5.017, 6.461, 19.238], [0.114, 3.175, 16.949], [6.683, 2.224, 20.988], [10.321, 2.249, 18.854], [1.428, 2.171, 22.931], [3.467, 9.11, 17.946], [3.183, 3.467, 22.57], [1.489, 6.157, 19.226], [6.684, 3.474, 22.574], [3.236, 3.842, 17.245], [4.938, 9.865, 22.99], [3.189, 2.476, 18.814], [10.181, 7.467, 20.972], [4.876, 10.489, 17.559], [8.472, 0.944, 19.321], [1.424, 3.526, 19.076], [6.698, 2.65, 18.846], [2.532, 7.216, 15.414], [6.688, 10.194, 21.177], [8.44, 9.872, 22.988], [9.93, 1.682, 15.568], [3.188, 4.938, 21.178], [6.397, 9.327, 18.241], [8.177, 10.356, 17.623], [10.184, 10.193, 21.166], [1.179, 5.794, 15.45], [3.182, 2.217, 20.982], [8.753, 8.473, 18.061], [4.938, 0.808, 21.468], [10.188, 8.721, 22.556], [1.435, 0.805, 21.455], [10.176, 2.221, 20.976], [7.048, 8.361, 15.023], [6.33, 6.698, 16.968], [8.632, 3.412, 18.678], [8.436, 2.179, 22.94], [4.938, 6.056, 21.467], [6.638, 1.264, 17.426], [3.189, 8.719, 22.56], [6.698, 7.472, 20.981], [3.191, 7.465, 20.978], [3.19, 10.19, 21.17], [4.932, 4.617, 22.998], [2.765, 9.121, 14.144], [4.804, 1.099, 19.291], [1.437, 7.424, 22.926], [3.019, 1.075, 17.14], [1.517, 4.936, 17.5], [8.654, 4.407, 16.792], [8.447, 7.428, 22.938], [6.687, 4.944, 21.184], [8.425, 6.081, 15.5], [8.435, 0.812, 21.462], [1.437, 6.051, 21.459], [6.784, 7.448, 18.81], [4.93, 2.174, 22.944], [10.083, 5.709, 17.54], [4.943, 7.425, 22.936], [8.437, 4.622, 22.995], [10.186, 4.938, 21.174], [6.686, 4.094, 17.283], [6.693, 8.722, 22.566], [10.183, 3.468, 22.566], [1.438, 9.865, 22.981], [4.925, 3.635, 19.105], [4.33, 2.433, 12.211], [0.749, 9.349, 14.233], [4.98, 0.022, 15.567], [3.072, 7.464, 18.975], [3.776, 0.827, 13.288], [1.029, 8.689, 18.982], [1.209, 8.744, 16.101], [4.899, 5.07, 17.639], [6.552, 10.167, 14.416], [8.916, 3.339, 15.134], [8.398, 0.331, 15.59], [10.046, 6.014, 14.384], [3.022, 0.707, 15.104], [6.904, 0.979, 12.89], [8.171, 3.136, 12.083], [6.034, 5.851, 14.527], [6.254, 8.098, 11.533]]}, "structure_after_r2SCAN": {"cell_angstrom": [10.5, 10.5, 28.0], "elements": "Si O Si O O O O O O Si O O O O Si Si O Si O Si O O O O Si O Si Si O O Si O O Si Si Si O O O Si O Si O O O Si Si Si Si O O O O O O O O O O O Si Si O O Si O O Si O O O O O O O Hf Hf O O Hf O O O Hf O O Hf O Hf O O Hf O Hf O O Hf Hf O O Hf O O Hf O O O O Hf Hf Hf O O O O O Hf O Hf O O O O O O O O Hf Hf O O O Hf Hf Hf O O O O O O Hf Hf O O Sc Mg O Mg O O O Sc Sc O O Mg Mg O O O Sc", "tags": "000101000011010100011110011110011111011001010010000110010001110111100011112121111121212121212111112212112121222211122122222112111221221212221222111111111111111111", "positions_angstrom": [[9.522, 5.212, 6.224], [1.116, 10.161, 7.435], [8.882, 2.516, 6.217], [10.162, 0.26, 17.201], [2.77, 6.05, 5.392], [6.01, 2.168, 10.731], [8.828, 3.955, 5.44], [6.67, 3.954, 8.79], [2.35, 8.626, 5.51], [1.227, 9.735, 5.845], [10.485, 7.572, 13.129], [9.438, 5.414, 12.371], [7.623, 1.512, 5.95], [4.255, 8.367, 9.796], [9.323, 7.994, 6.164], [3.34, 4.47, 8.963], [2.025, 3.406, 5.129], [4.542, 7.228, 8.675], [2.175, 1.933, 7.18], [2.809, 9.184, 9.96], [8.288, 0.981, 10.461], [0.837, 1.82, 9.379], [2.573, 2.206, 11.333], [5.944, 7.46, 7.856], [6.15, 8.318, 6.476], [3.622, 6.293, 13.82], [9.509, 7.06, 11.918], [10.436, 8.144, 9.214], [2.838, 0.118, 9.191], [8.635, 5.38, 7.592], [1.447, 2.0, 5.723], [9.729, 9.515, 9.685], [5.214, 9.061, 12.763], [6.913, 6.512, 15.281], [9.291, 4.033, 11.49], [1.412, 2.88, 10.513], [1.71, 0.561, 5.002], [4.232, 3.149, 9.261], [5.441, 6.261, 11.813], [3.375, 7.465, 5.96], [9.518, 6.581, 5.382], [7.394, 1.695, 11.6], [7.717, 8.217, 6.056], [4.266, 5.765, 9.294], [3.365, 7.484, 7.585], [2.111, 4.739, 6.106], [3.688, 9.575, 12.886], [8.258, 4.146, 8.567], [6.875, 0.624, 7.116], [3.033, 4.495, 7.401], [9.944, 7.774, 7.67], [7.018, 9.184, 10.008], [0.203, 3.276, 11.512], [5.924, 9.937, 6.569], [8.842, 2.826, 7.815], [1.546, 8.311, 9.439], [4.935, 7.755, 5.505], [0.576, 4.932, 6.604], [10.242, 9.147, 5.476], [2.757, 9.383, 11.557], [8.221, 10.109, 9.562], [5.756, 2.689, 9.18], [5.98, 1.523, 8.109], [10.03, 7.054, 10.368], [4.892, 5.531, 13.138], [8.945, 4.43, 9.974], [8.076, 7.704, 12.102], [1.67, 0.915, 8.332], [10.326, 1.927, 5.846], [8.086, 10.448, 7.962], [1.972, 4.262, 9.795], [4.545, 3.967, 12.884], [0.932, 0.554, 14.496], [3.119, 5.991, 16.951], [1.374, 4.156, 22.778], [1.532, 9.573, 17.521], [8.379, 5.601, 21.248], [1.44, 0.536, 19.105], [8.284, 5.843, 19.173], [10.09, 6.796, 18.663], [4.964, 6.022, 19.043], [0.078, 2.789, 16.736], [6.622, 1.766, 20.772], [10.27, 1.838, 18.653], [1.368, 1.713, 22.715], [3.402, 8.639, 17.618], [3.123, 3.009, 22.354], [1.436, 5.72, 19.008], [6.624, 3.016, 22.358], [3.184, 3.404, 17.028], [4.877, 9.407, 22.775], [3.134, 2.056, 18.624], [10.121, 7.008, 20.757], [4.828, 10.052, 17.362], [8.431, 0.492, 19.112], [1.372, 3.103, 18.865], [6.638, 2.218, 18.64], [2.535, 6.94, 15.308], [6.627, 9.735, 20.961], [8.38, 9.413, 22.772], [9.875, 1.325, 15.395], [3.127, 4.48, 20.963], [6.337, 8.897, 18.056], [8.129, 9.919, 17.422], [10.124, 9.735, 20.951], [1.196, 5.501, 15.251], [3.122, 1.758, 20.767], [8.689, 8.043, 17.885], [4.877, 0.35, 21.252], [10.127, 8.262, 22.341], [1.375, 0.347, 21.24], [10.116, 1.762, 20.761], [6.968, 8.073, 14.949], [6.258, 6.29, 16.79], [8.575, 2.971, 18.449], [8.375, 1.72, 22.724], [4.877, 5.598, 21.251], [6.6, 0.832, 17.236], [3.129, 8.261, 22.345], [6.637, 7.014, 20.766], [3.131, 7.007, 20.762], [3.129, 9.731, 20.954], [4.871, 4.159, 22.783], [2.807, 8.944, 14.104], [4.749, 0.652, 19.083], [1.377, 6.965, 22.71], [2.962, 0.662, 16.992], [1.477, 4.523, 17.276], [8.567, 4.028, 16.599], [8.387, 6.97, 22.723], [6.626, 4.486, 20.969], [8.377, 5.772, 15.359], [8.375, 0.354, 21.246], [1.376, 5.593, 21.244], [6.734, 7.022, 18.625], [4.87, 1.716, 22.728], [10.052, 5.307, 17.302], [4.882, 6.966, 22.721], [8.376, 4.164, 22.779], [10.126, 4.48, 20.958], [6.614, 3.678, 17.096], [6.632, 8.263, 22.351], [10.123, 3.01, 22.35], [1.378, 9.407, 22.765], [4.861, 3.2, 18.91], [4.302, 2.262, 12.114], [0.801, 9.124, 14.064], [4.97, -0.249, 15.398], [3.026, 7.033, 18.762], [3.767, 0.677, 13.217], [0.996, 8.246, 18.77], [1.091, 8.382, 15.898], [4.838, 4.644, 17.44], [6.562, 9.923, 14.296], [8.756, 2.914, 14.997], [8.376, -0.063, 15.398], [10.041, 5.948, 14.336], [2.985, 0.525, 14.998], [6.851, 0.868, 12.826], [8.135, 3.066, 12.052], [6.037, 5.575, 14.307], [6.264, 7.99, 11.431]]}, "run_times": ["melt and quench of 2 cells with the learned potential PET-MAD, 64 runs (162 atoms): 2,001 to 4,975 s each on 4 vCPUs (AMD EPYC, Intel Xeon).", "r²SCAN relaxation, 128 runs (162 atoms): 108 to 693 s each on 16 vCPUs (AMD EPYC, Intel Xeon).", "HSE06 single point, 4 runs (162 atoms): 415 to 692 s each on 16 vCPUs (AMD EPYC)."]}